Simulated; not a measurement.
{"what": "The passage of one Re atom through monolayer 1T-SnS₂ with one S vacancy in the upper face.", "series": ["Metals through monolayer 1T-SnS₂ with one S vacancy in the upper face (the metal changes)", "Re through openings in monolayer 1T-SnS₂ (the opening changes)", "Re through sheets with one chalcogen vacancy in the upper face (the sheet changes)"], "method": "Plane-wave PAW DFT in our DFT code, with a smooth cutoff about 420 eV, Gaussian smearing of 0.01 eV, a dipole correction and a search for lower electronic states at each minimum and top. Structures, and every value that names no other method, are from r²SCAN+rVV10 on Γ alone, at its own lattice constant. The values of HSE06+rVV10, rev-vdW-DF2, RPBE are single points at those structures, and not their own minima or saddles. HSE06's rVV10 has our DFT code's own fitted damping. RPBE has no dispersion. Each value under energies includes the change that r²SCAN+rVV10 gave on a Γ-centred 3×3 k-mesh. The periodic cell is neutral, with one guest, and the sheet free-standing, with no substrate, metal film or field. Energies are static, with no zero-point or thermal terms, and with collinear spin and no spin–orbit coupling.", "search": "The learned potential PET-MAD-S 1.6 proposed the structures: it dropped the atom on up to ten spots of each face (or of one, where they're alike) and put it at 16 random places in the sheet, all within 2.7 Å of the defect's middle, and relaxed 14 ways through, of which 2 had their minima relaxed in DFT. The minima and tops given here were then relaxed in r²SCAN+rVV10, with every atom free and the cell fixed, the tops by a climbing elastic band. The atom was also dropped into the widest channel in r²SCAN+rVV10 itself. The path is the lowest over all those hops, which may be joined through copies by symmetry. Hops that looked far lower than the highest weren't climbed. No path was tried on which the atom stays behind in place of one of the sheet's, so a lower route may exist.", "lab_check": "The barriers are unchecked, as we found no measured one for a metal's passage through a known opening. Against related measurements, mostly on supported sheets or bulk crystals, r²SCAN+rVV10 missed two of our marks. Taking a top under the free atom's energy plus 0.3 eV as passable, it gave 4 of 5 reported outcomes (3 of them inferred with DFT's help), but not the only one that was blocked, Au at bilayer silica. For K on graphene it gave a binding 46% (0.46 eV) stronger, and a height just over 7% lower, than those on graphite, against marks of 25% and 7%. It met our marks on 6 bond lengths in graphene's holes (1.2% off on average; 4 are EXAFS fits of N-doped carbon powders) and on adatoms' sites and magnetism (5 of 6 right, but not Co's site).", "known_errors": "The search can miss a lower path or minimum. A second one, with other random starts and twice the effort, moved 5 of 58 random cases' barriers by over 0.1 eV: one down by 0.4 eV (53%), and four up by 8 to 14%. Another learned potential led DFT to a barrier over 0.1 eV lower in 2 of 27 (by 4 to 5%), and to such a deeper minimum in 1 of 28 (by 7% of its binding). Cells about twice as large moved 10 barriers by 0.05 eV on average (1.5% of their mean, but 45% of the smallest), and their binding energies by up to 7%, though the cases that depend most on the k-mesh weren't among them. In 4 cases VASP, on the same structures, differed by up to 0.02 eV in the barrier (at most 8%) and up to 0.13 eV in the binding energy (29% of that one).", "definitions": "A minimum counts if the guest has pulled none of the sheet's atoms from its place and lies within 3.5 Å of the defect's axis, or else only where no other was found. A landing is the lowest such one that an atom dropped from that side relaxed into, which can lie within the sheet, or at which the proposed paths stopped at over 2.0 Å from the middle on that side, if the way from there has the same top. A barrier is the path's top over that landing, so it leaves out the energy to get away again afterwards. The binding energy is the free atom's and the empty sheet's, less that of the deepest minimum that counts, which needn't lie on the path. A height is over the sheet's middle plane, as that lies about the atom. The solid metal is hcp Re. An atom is out of its place if it has lost over half of its bonds or, except at a landing, if the guest has taken its site. Such exchanges weren't searched for, and can lie much deeper.", "empty_sheet": {"cell": "Sn16S31", "unstrained_lattice_constant_A": 3.655, "faces_are_alike": false, "widest_straight_channel_radius_to_the_nuclei_A": 1.97, "cell_moment_muB": {"r²SCAN+rVV10": 0.0, "HSE06+rVV10": 0.0, "rev-vdW-DF2": 0.0, "RPBE": 0.0}, "highest_filled_and_lowest_empty_level_from_the_upper_vacuum_eV": {"r²SCAN+rVV10": [-6.21, -5.1], "HSE06+rVV10": [-6.47, -4.92]}, "about": "This is the lowest form that was found from starts near the plain cut. One whose atoms have hopped to other sites could be lower.", "largest_move_as_the_opening_relaxed_A": 0.54}, "free_atom_moment_muB": {"r²SCAN+rVV10": 5.0, "HSE06+rVV10": 5.0, "rev-vdW-DF2": 5.0, "RPBE": 5.0}, "outcome": "A trap lies on the path, out of which the atom has to climb about 2.8 eV in r²SCAN+rVV10, more than the barrier from above. On the way from below the atom meets a trap, out of which it has to climb about 4.0 eV in r²SCAN+rVV10, more than the barrier from that side.", "energies": {"barrier_from_above_eV": {"r²SCAN+rVV10": 0.94, "HSE06+rVV10": 0.73, "rev-vdW-DF2": 0.98, "RPBE": 1.08}, "barrier_from_below_eV": {"r²SCAN+rVV10": 1.57, "HSE06+rVV10": 1.08, "rev-vdW-DF2": 2.04, "RPBE": 1.93}, "binding_energy_eV": {"r²SCAN+rVV10": 5.66, "HSE06+rVV10": 5.05, "rev-vdW-DF2": 6.15, "RPBE": 5.11}, "top_over_the_free_atom_eV": {"r²SCAN+rVV10": -4.09, "HSE06+rVV10": -3.96, "rev-vdW-DF2": -4.11, "RPBE": -3.18}, "deepest_minimum_over_the_solid_metal_eV": {"r²SCAN+rVV10": 2.3}, "top_over_the_solid_metal_eV": {"r²SCAN+rVV10": 3.87}, "deepest_minimum_over_an_adatom_on_the_perfect_sheet_eV": {"r²SCAN+rVV10": -0.94, "HSE06+rVV10": -1.02, "rev-vdW-DF2": -0.62, "RPBE": -0.66}, "top_over_an_adatom_on_the_perfect_sheet_eV": {"r²SCAN+rVV10": 0.63, "HSE06+rVV10": 0.06, "rev-vdW-DF2": 1.41, "RPBE": 1.27}}, "landing_from_above": {"nearest_neighbours_A": {"S": [2.32, 2.32], "Sn": [2.61, 2.95, 2.95]}, "guest_hirshfeld_moment_muB": 2.25, "guest_bader_charge_e": 0.49, "sheet_bonds_opened": ["S–Sn from 2.54 to 3.28 Å", "S–Sn from 2.57 to 3.28 Å"], "largest_move_of_a_sheet_atom_A": 1.0, "cell_moment_muB": {"r²SCAN+rVV10": 3.0, "HSE06+rVV10": 3.0, "rev-vdW-DF2": 3.0, "RPBE": 3.0}, "highest_filled_and_lowest_empty_level_from_the_upper_vacuum_eV": {"r²SCAN+rVV10": [-6.18, -5.44], "HSE06+rVV10": [-6.43, -5.23]}}, "landing_from_below": {"height_A": -1.94, "nearest_neighbours_A": {"S": [2.19, 2.2, 2.23], "Sn": [2.7]}, "guest_hirshfeld_moment_muB": 1.39, "guest_bader_charge_e": 0.89, "sheet_bonds_opened": ["S–Sn from 2.64 to 3.82 Å", "S–Sn from 2.44 to 2.94 Å"], "largest_move_of_a_sheet_atom_A": 0.7, "cell_moment_muB": {"r²SCAN+rVV10": 3.0, "HSE06+rVV10": 3.0, "rev-vdW-DF2": 3.0, "RPBE": 3.0}, "about_the_moments": "On the finer k-mesh r²SCAN+rVV10 gives the cell 1.0 μB, so these moments, and the splitting of any levels, come partly from the coarser one.", "highest_filled_and_lowest_empty_level_from_the_upper_vacuum_eV": {"r²SCAN+rVV10": [-5.6, -5.3], "HSE06+rVV10": [-5.76, -5.17]}}, "top_of_the_path": {"height_A": 1.14, "nearest_neighbours_A": {"S": [2.54, 2.54, 2.68], "Sn": [2.6, 2.6]}, "guest_hirshfeld_moment_muB": 2.62, "guest_bader_charge_e": 0.4, "sheet_bonds_opened": ["S–Sn from 2.57 to 3.12 Å"], "sheet_bonds_made": ["S–Sn from 2.90 to 2.43 Å"], "largest_move_of_a_sheet_atom_A": 1.08, "cell_moment_muB": {"r²SCAN+rVV10": 3.0, "HSE06+rVV10": 3.0, "rev-vdW-DF2": 1.0, "RPBE": 1.0}, "highest_filled_and_lowest_empty_level_from_the_upper_vacuum_eV": {"r²SCAN+rVV10": [-5.8, -5.1], "HSE06+rVV10": [-6.17, -4.93]}, "energy_of_bending_the_sheet_alone_eV": 1.78}, "lower_minimum_with_an_atom_of_the_sheet_out_of_its_place": {"under_the_deepest_that_counts_eV": 2.31, "height_A": 0.09, "from_the_axis_A": 2.09, "nearest_neighbours_A": {"S": [2.29, 2.39, 2.39, 2.4, 2.4, 2.47], "Sn": [2.87]}, "sheet_bonds_opened": ["S–Sn from 2.64 to 4.66 Å", "S–Sn from 2.58 to 4.61 Å", "S–Sn from 2.58 to 5.69 Å"], "sheet_bonds_made": ["S–Sn from 4.21 to 2.63 Å"]}, "path": {"about": "From above to below, in r²SCAN+rVV10, without the finer mesh. Energies count from the landing from above, and the images' include the smearing's entropy.", "steps": [{"minimum_eV": 0.0, "nearest_neighbours_A": {"S": [2.32, 2.32], "Sn": [2.61, 2.95, 2.95]}}, {"hop": "climbed", "top_eV": 0.89, "images_height_A": [1.76, 1.51, 1.14, 0.54, 0.92, 1.16, 1.73, 1.78], "images_eV": [0.0, 0.85, 0.89, -0.39, -0.67, -0.35, -0.54, -0.57], "images_cell_moment_muB": [3.0, 3.0, 3.0, 1.0, 1.0, 1.0, 1.0, 1.0], "its_dips_relaxed": [{"minimum_eV": -0.67, "height_A": 0.92, "nearest_neighbours_A": {"S": [2.21, 2.21, 2.5], "Sn": [2.59, 2.69, 2.69]}}]}, {"minimum_eV": -0.57, "height_A": 1.78, "nearest_neighbours_A": {"S": [2.19, 2.23], "Sn": [2.6, 2.68, 2.75]}}, {"hop": "climbed", "top_eV": -0.26, "images_height_A": [1.78, 1.71, 1.7, 1.48, 0.88], "images_eV": [-0.57, -0.53, -0.53, -0.26, -0.5], "images_cell_moment_muB": [1.0, 1.0, 1.0, 1.0, 1.0]}, {"minimum_eV": -0.5, "height_A": 0.88, "nearest_neighbours_A": {"S": [2.25, 2.25, 2.49], "Sn": [2.58, 2.67, 2.67]}}, {"hop": "climbed", "top_eV": 0.21, "images_height_A": [0.88, 0.57, 0.44, 0.24, 0.16, -0.1, -0.0, -0.04, 0.09], "images_eV": [-0.5, 0.01, 0.05, 0.21, 0.14, -0.39, -0.93, -2.47, -3.14], "images_cell_moment_muB": [1.0, 1.0, 1.0, 1.0, 1.0, 1.0, 1.0, 1.0, 1.0]}, {"minimum_eV": -3.14, "height_A": 0.09, "nearest_neighbours_A": {"S": [2.29, 2.39, 2.39, 2.4, 2.4, 2.47], "Sn": [2.87]}}, {"hop": "climbed", "top_eV": -0.3, "images_height_A": [0.09, 0.0, -0.12, -0.01, -0.03, -0.26, -0.5, -0.29, -0.2], "images_eV": [-3.14, -2.92, -1.34, -0.68, -0.3, -0.57, -0.64, -1.78, -2.2], "images_cell_moment_muB": [1.0, 1.0, 1.0, 1.0, 1.0, 1.0, 1.0, 1.0, 1.0]}, {"minimum_eV": -2.2, "height_A": -0.2, "nearest_neighbours_A": {"S": [2.26, 2.35, 2.35, 2.41, 2.41], "Sn": [2.79]}}, {"hop": "not climbed, as it looked far lower than the highest"}, {"minimum_eV": -2.25, "height_A": -0.24, "nearest_neighbours_A": {"S": [2.25, 2.34, 2.35, 2.41, 2.42], "Sn": [2.83]}}, {"hop": "climbed", "top_eV": -0.81, "images_height_A": [-0.24, -0.23, -0.54, -1.1, -1.92, -1.94], "images_eV": [-2.25, -2.25, -1.75, -0.92, -0.81, -0.81], "images_cell_moment_muB": [1.0, 1.0, 1.0, 1.0, 1.0, 1.0]}, {"minimum_eV": -0.83, "height_A": -1.94, "nearest_neighbours_A": {"S": [2.19, 2.2, 2.23], "Sn": [2.7]}}], "crosses_this_far_from_the_axis_A": 2.2}, "structures": {"about": "Cartesian positions in Å, from r²SCAN+rVV10, of the guest and of 24 of the sheet's atoms about its way.", "cell": [[14.62, 0.0, 0.0], [-7.31, 12.662, 0.0], [0.0, 0.0, 17.0]], "empty": ["Sn -1.66 0.96 0.51", "S -1.89 -1.12 -1.50", "Sn -3.61 4.19 0.14", "S -1.78 3.39 1.67", "S -3.45 1.99 -1.14", "Sn -0.08 -2.30 -0.35", "S 1.70 -3.05 1.30", "S 0.00 -4.39 -1.63", "Sn 1.95 1.22 -0.35", "S 3.49 0.05 1.30", "S 1.73 -1.00 -1.58", "Sn -0.02 4.22 0.03", "S 1.86 3.09 1.40", "S 0.03 2.20 -1.50", "S -1.86 5.27 -1.41", "Sn 3.62 -2.09 -0.10", "Sn 5.52 1.06 -0.05", "Sn 3.67 4.26 -0.01", "S 3.81 2.20 -1.63", "S 1.82 5.29 -1.45", "Sn -5.43 1.03 0.14", "S -3.83 -0.15 1.67", "Sn -3.67 -2.10 0.03", "S -1.75 -3.16 1.40"], "landing_from_above": ["Re 1.12 0.64 1.20", "Sn -1.64 1.02 0.25", "S -1.85 -1.07 -1.32", "Sn -3.66 4.22 0.02", "S -1.81 3.36 1.49", "S -3.55 2.04 -1.27", "Sn 0.06 -1.94 0.24", "S 2.00 -3.25 1.49", "S -0.01 -4.09 -1.27", "Sn 1.73 1.00 -1.31", "S 3.33 -0.05 1.36", "S 1.96 -1.30 -1.98", "Sn -0.07 4.22 -0.14", "S 1.62 2.90 1.36", "S -0.15 2.35 -1.98", "S -1.87 5.32 -1.52", "Sn 3.62 -2.17 -0.14", "Sn 5.48 1.04 -0.02", "Sn 3.64 4.23 -0.02", "S 3.82 2.21 -1.70", "S 1.85 5.30 -1.44", "Sn -5.43 1.05 0.16", "S -3.62 0.02 1.66", "Sn -3.60 -2.08 0.17", "S -1.79 -3.15 1.66"], "landing_from_below": ["Re -1.88 1.09 -1.75", "Sn -1.37 0.79 0.88", "S -2.03 -1.09 -1.87", "Sn -3.63 4.26 0.03", "S -1.78 3.24 1.53", "S -3.81 2.20 -1.69", "Sn 0.03 -2.12 -0.03", "S 1.84 -3.17 1.49", "S 0.00 -4.23 -1.47", "Sn 1.85 1.04 -0.04", "S 3.66 0.00 1.49", "S 1.94 -1.12 -1.56", "Sn 0.02 4.29 0.03", "S 1.82 3.29 1.47", "S -0.06 2.31 -1.87", "S -1.82 5.29 -1.45", "Sn 3.64 -2.10 0.01", "Sn 5.48 1.06 0.02", "Sn 3.66 4.23 -0.03", "S 3.67 2.12 -1.48", "S 1.81 5.30 -1.51", "Sn -5.50 1.01 0.03", "S -3.69 -0.08 1.53", "Sn -3.70 -2.17 0.04", "S -1.95 -3.23 1.48"], "top_of_the_path": ["Re 0.00 1.33 0.98", "Sn -2.10 0.83 -0.47", "S -1.94 -1.26 -1.70", "Sn -3.64 4.21 0.10", "S -1.65 3.17 1.55", "S -3.78 2.19 -1.56", "Sn 0.00 -1.79 0.19", "S 1.89 -3.07 1.52", "S 0.00 -4.09 -1.27", "Sn 2.09 0.83 -0.47", "S 3.71 -0.03 1.35", "S 1.94 -1.26 -1.71", "Sn 0.00 4.32 0.01", "S 1.66 3.17 1.55", "S 0.00 2.25 -1.54", "S -1.86 5.29 -1.41", "Sn 3.69 -2.16 -0.05", "Sn 5.54 1.03 -0.01", "Sn 3.64 4.21 0.10", "S 3.78 2.19 -1.56", "S 1.86 5.29 -1.41", "Sn -5.54 1.03 -0.01", "S -3.71 -0.03 1.35", "Sn -3.69 -2.16 -0.05", "S -1.89 -3.07 1.52"]}, "run_times": ["relaxation with r²SCAN+rVV10 in our DFT code (3 atoms): 7 s on 8 vCPUs (AMD EPYC).", "starting structures, relaxed by the learned potential PET-MAD-S 1.6 (47 atoms): 28 s on 4 vCPUs (AMD EPYC).", "r²SCAN+rVV10 relaxations in our DFT code, with searches for lower electronic states, 33 runs (47 to 48 atoms): 24 to 957 s each on 16 vCPUs (AMD EPYC, AMD EPYC 9755, Intel Xeon).", "a search for resting places and paths, by the learned potential PET-MAD-S 1.6 (48 atoms): 1,199 s on 8 vCPUs (AMD EPYC).", "r²SCAN+rVV10 climbing elastic band in our DFT code, with a search for lower electronic states at its top, 12 runs (48 atoms): 376 to 1,235 s each on 16 vCPUs (AMD EPYC, AMD EPYC 9755, Intel Xeon).", "single points in our DFT code, with searches for lower electronic states, by r²SCAN+rVV10, rev-vdW-DF2, RPBE, 5 runs (1 to 48 atoms): 47 to 746 s each on 16 vCPUs (AMD EPYC, Intel Xeon).", "HSE06+rVV10 single point in our DFT code, started from r²SCAN+rVV10's, with searches for lower electronic states, 3 runs (48 atoms): 19 to 33 s each on one H100.", "single points in our DFT code, with searches for lower electronic states, by r²SCAN+rVV10 (47 atoms): 19 s on 16 vCPUs (AMD EPYC).", "HSE06+rVV10 single point in our DFT code, started from r²SCAN+rVV10's, with searches for lower electronic states, 2 runs (1 to 47 atoms): 14 to 18 s each on one H200.", "r²SCAN+rVV10 relaxation of the solid metal in our DFT code (2 atoms): 32 s on 8 vCPUs (AMD EPYC)."]}